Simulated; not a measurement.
{"step": "RhCp(CO)2* + H* → Rh(CO)2* + CpH*", "abbreviations": {"CpH": "cyclopentadiene, C5H6", "Cp": "cyclopentadienyl, C5H5"}, "face": "Rh(100)", "about": "Part of a network of reactions for the thermal atomic layer deposition of Rh on itself. The slab was cut from the crystal at rev-vdW-DF2's lattice (a = 3.811 Å), and is 7.6 Å thick, with its lowest 60% of atoms held. In rev-vdW-DF2 its surface energy is 14% above that of the lowest face that was tried, (111). In rev-vdW-DF2's tests of this slab with Cl, CO and an adatom, a finer k-mesh than the energies' moved an energy of adsorption by up to 0.01 eV (0.6%), a wider cell (where the site was the same) by 0.007 eV (0.4%), and more held layers by 0.02 eV (1.1%), where the percentages are of those energies' mean size.", "method": "Plane-wave PAW DFT in our DFT code. rev-vdW-DF2 made the structures and vibrations, from starts that learned potentials proposed, and r²SCAN+rVV10, optB88-vdW and RPBE are single points on those structures. optB88-vdW is close kin to rev-vdW-DF2, so their agreement shows little, and RPBE has no dispersion, so it binds large fragments too weakly. A star marks what is adsorbed. Each fragment is alone in its cell on a clean face, where a film that grows is crowded and rough. Energies are electronic, with no zero-point energy unless they say so. The slab is Rh125, with its lowest 75 atoms held, in a cell of 1.82 nm² by 25 Å, with a dipole correction. Its k-mesh is 2×2 shifted for structures and 3×3 shifted for energies, which are extrapolated from a Gaussian smearing of 0.2 eV. Each energy had a search for lower electronic states. rev-vdW-DF2's also tested for a magnet, and the other methods have spin only where it found one. Wavenumbers are with the slab held still, so by the reduced mass the stretch of a bond to one of its atoms is too low, by up to about half where that atom is much the lighter. Reactants and products are each at their lowest found, and apart, from runs that aren't among those timed here. For a metal complex that any cycle doses, a whole silane, H2, O2, O3 and N2O, that is only among the forms in which it lands from the gas. Atoms count as bonded within 1.22 times the sum of their covalent radii plus 0.1 Å, and hollows of different stacking aren't told apart.", "search": "The learned potential PET-MAD began 64 scans, and refined the lowest. Another learned potential climbed from 32 copies of the lowest tops. DFT tried 3 of the lowest paths, and a lower one may exist. Moves between sites and conformers are taken to be faster than the step. One calculator jumped between all these structures, which is the likely cause of any warning on its trajectory's energy.", "known_errors": ["Against 15 barriers of small molecules on Ru, Rh, Ir and NiAl, derived from measurements (three are those of functionals that match molecular beams, one of them RPBE), the mean absolute error was 0.41 eV (46% of the mean size) in rev-vdW-DF2, 0.50 (55%) in r²SCAN+rVV10, 0.35 (39%) in optB88-vdW and 0.16 (18%) in RPBE. On average rev-vdW-DF2 put the 7 from the gas 0.56 eV (77%) too low, the 5 splittings on the surface 0.29 eV (31%) too low and the 3 recombinations 0.28 eV (22%) too high. In rev-vdW-DF2, 29 differences between them of over 0.2 eV (0.87 on average) were 58% off, and 86% had the right sign. So rev-vdW-DF2 missed our pass mark (0.2 eV and 25%, with differences under 50% off and 85% right in sign). RPBE met it. Trends between faces are barely tested. No measured case had a halogen, a precursor or a large ligand, or was on Mo or a silicide.", "In all 26 whole reactions that were checked against tabulated enthalpies (of metal halides, carbonyls and RuO₄), all four methods put the way from the gaseous precursor to the film too far uphill, by a mean 1.6 to 1.9 eV a molecule (47% to 57% of the mean size). Their spread doesn't show this error, and how it's shared among the steps is unknown.", "A random 162 steps were searched again on PET-MAD alone, about three times as hard and from another seed. In rev-vdW-DF2 its top was over 0.1 eV lower (about 14% of a typical barrier) in 24, and that much higher in 11. Only 10 of the lower ones were converged saddles that lead to the products, and those were at most 0.5 eV lower.", "As a test of the program alone, VASP made r²SCAN+rVV10 single points on the same structures for 1099 steps of smaller fragments without spin. Its barriers differed from our DFT code's by a mean 0.004 eV (0.6% of their mean size), and by at most 0.03."], "outcome": "The top is a saddle that was converged on DFT's forces, with a negative curvature along its mode. DFT relaxations from its two sides gave the structures before and after it. Those could stop at 0.05 eV/Å, so either may be a shelf and no true minimum. It's the highest point of a path of several stages, not all of which DFT followed.", "top_above_the_reactants_eV": {"rev-vdW-DF2": 1.05, "r²SCAN+rVV10": 1.13, "optB88-vdW": 1.0, "RPBE": 0.87, "range": "0.26 eV, 26% of their mean size (0.13 eV without RPBE)"}, "reaction_energy_eV": {"rev-vdW-DF2": -0.08, "r²SCAN+rVV10": -0.03, "optB88-vdW": -0.2, "RPBE": -0.45, "range": "0.42 eV, 221% of their mean size (0.17 eV without RPBE)", "signs": "too near zero to tell"}, "rates": {"about": "By transition-state theory, at kT/h over the highest in free energy of the top and the two sides, with no tunnelling, diffusion or count of equivalent paths. Where two fragments meet, a constant is per site, and is to be multiplied by both coverages. The adsorbate's atoms vibrate harmonically on a rigid slab, with imaginary modes and those under 50 cm⁻¹ raised to that, which understates the entropy of what is loosely bound.", "°C": [200, 300, 400], "forward": {"rev-vdW-DF2_zero_point_change_to_the_top_eV": -0.01, "rev-vdW-DF2_prefactor_over_the_top_at_300_°C_per_s": "6.5e+12", "log10_rate_constant_per_s": {"rev-vdW-DF2": [1.7, 3.7, 5.1], "r²SCAN+rVV10": [0.8, 2.9, 4.4], "optB88-vdW": [2.2, 4.1, 5.4], "RPBE": [3.6, 5.2, 6.4], "range": [2.8, 2.3, 2.0], "range_without_RPBE": [1.4, 1.2, 1.0]}}, "backward": {"rev-vdW-DF2_zero_point_change_to_the_top_eV": -0.17, "rev-vdW-DF2_prefactor_over_the_top_at_300_°C_per_s": "2.8e+12", "log10_rate_constant_per_s": {"rev-vdW-DF2": [2.2, 4.0, 5.3], "r²SCAN+rVV10": [1.8, 3.7, 5.1], "optB88-vdW": [1.4, 3.4, 4.8], "RPBE": [0.1, 2.3, 3.9], "range": [2.1, 1.7, 1.4], "range_without_RPBE": [0.8, 0.6, 0.5]}}}, "in_rev-vdW-DF2": {"apart": {"RhCp(CO)2*": "Rh to 4 Rh; C to 1 Rh (×5); C to 2 Rh", "H*": "H to 2 Rh", "Rh(CO)2*": "Rh to 4 Rh; C to 1 Rh (×2)", "CpH*": "C to 1 Rh (×4); H to 1 Rh"}, "along_the_path": {"before": {"eV_against_the_top_on_the_structures_mesh": -0.73, "parting_Rh1–C10_Å": 2.3, "forming_C8–H16_Å": 3.37, "bonded": "Rh to 4 Rh; C to 1 Rh (×4); C to 2 Rh; H to 2 Rh"}, "top": {"eV_against_the_top_on_the_structures_mesh": 0.0, "parting_Rh1–C10_Å": 2.18, "forming_C8–H16_Å": 1.62, "bonded": "Rh to 4 Rh; C to 1 Rh (×4); C to 2 Rh"}, "after": {"eV_against_the_top_on_the_structures_mesh": -0.68, "parting_Rh1–C10_Å": 2.46, "forming_C8–H16_Å": 1.1, "bonded": "Rh to 4 Rh; C to 1 Rh (×5); C to 2 Rh"}}, "at_the_top": {"bonds_to_the_slab_Å": {"Rh1–Rh(s)": [2.44, 2.68, 2.71, 2.97], "C2–Rh(s)": [2.18], "C4–Rh(s)": [2.19], "C6–Rh(s)": [2.14], "C12–Rh(s)": [2.02, 2.08], "C14–Rh(s)": [1.94]}, "own_bonds_Å": {"C2–C4": 1.48, "C4–C6": 1.48, "Rh1–C8": 2.3, "C6–C8": 1.51, "Rh1–C10": 2.18, "C2–C10": 1.5, "C8–C10": 1.45, "Rh1–C12": 2.27, "C12–O13": 1.19, "Rh1–C14": 2.11, "C14–O15": 1.18, "Rh1–H16": 1.71}, "bader_charge_e": -0.57, "bader_charges_e": {"Rh1": 0.29, "C2": -0.1, "C4": -0.11, "C6": -0.1, "C8": -0.07, "C10": -0.09, "C12": 0.7, "O13": -1.08, "C14": 0.81, "O15": -1.09}, "work_function_eV": {"clean": 5.37, "with_it": 5.06}, "d_band_centre_of_the_bonded_atoms_when_clean_eV": -1.69, "largest_move_of_a_slab_atom_Å": 0.21, "wavenumbers_cm-1": "860i 49 81 97 111 121 162 172 186 199 207 262 289 316 329 344 373 376 396 415 500 549 662 708 717 729 767 846 868 898 917 940 989 1026 1049 1189 1211 1215 1272 1314 1567 1702 1827 2899 2986 2997 3035 3055", "structure_Å": "Rh1 0.00 0.00 1.86; C2 -2.97 -1.44 2.13; H3 -3.93 -1.11 2.57; C4 -2.77 -2.90 1.95; H5 -3.50 -3.59 2.43; C6 -1.32 -3.18 2.12; H7 -1.04 -4.14 2.56; C8 -0.73 -1.97 2.80; H9 -0.11 -2.14 3.69; C10 -1.74 -0.92 2.80; H11 -1.87 -0.24 3.65; C12 2.23 0.37 1.62; O13 2.85 0.41 2.64; C14 -0.85 1.92 2.09; O15 -1.02 2.54 3.07; H16 0.58 -1.60 1.93; Rh(s) -0.97 -1.02 -0.14; Rh(s) -1.03 1.80 0.16; Rh(s) 1.84 -1.07 0.17; Rh(s) 1.76 1.66 0.14; Rh(s) -3.58 -0.98 0.09; Rh(s) -3.59 -3.65 0.07; Rh(s) -0.92 -3.65 0.07"}}, "notes": ["Whatever has over nine atoms other than H is in a wider cell than the rest. Each energy is taken against its own cell's clean slab."], "doubts": ["Some of these results are doubtful; see the notes after them."], "notes_on_the_results": {"doubts": ["RhCp(CO)2* has a ring that lies on the slab, and holds its Rh by only one carbon, so it's well on the way to splitting."]}, "run_times": ["a search for a fragment's poses with the learned potential PET-MAD (140 atoms): 3,087 s on 16 vCPUs (Intel Xeon).", "a search for a step's saddles with the learned potential PET-MAD (141 atoms): 7,050 s on 16 vCPUs (AMD EPYC).", "rev-vdW-DF2 search for a saddle and its ends in our DFT code, with the learned potential PET-MAD choosing the steps (141 atoms): 5,499 s on 16 vCPUs (AMD EPYC).", "rev-vdW-DF2 relaxation of a slab in our DFT code (125 atoms): 209 s on 16 vCPUs (Intel Xeon).", "a run of our DFT code that needed more memory, 2 runs (125 to 141 atoms): 253 to 912 s each on 16 vCPUs (AMD EPYC, Intel Xeon).", "rev-vdW-DF2 single point on a slab in our DFT code, with a search for lower electronic states, 2 runs (125 to 141 atoms): 427 to 1,073 s each on 32 vCPUs (AMD EPYC, Intel Xeon).", "r²SCAN+rVV10 single point on a slab in our DFT code, with a search for lower electronic states, 2 runs (125 to 141 atoms): 561 to 905 s each on 16 vCPUs (Intel Xeon).", "optB88-vdW single point on a slab in our DFT code, with a search for lower electronic states, 2 runs (125 to 141 atoms): 151 to 183 s each on 16 vCPUs (AMD EPYC).", "RPBE single point on a slab in our DFT code, with a search for lower electronic states, 2 runs (125 to 141 atoms): 285 to 310 s each on 16 vCPUs (Intel Xeon).", "rev-vdW-DF2 single point on a slab in our DFT code, with a search for lower electronic states (125 atoms): 210 s on 16 vCPUs (Intel Xeon).", "searches for saddles and their ends with a learned potential, and not DFT (141 atoms): 27 s on one shared H100.", "rev-vdW-DF2 force constants of an adsorbate by finite differences in our DFT code, 3 runs (141 atoms): 1,455 to 2,436 s each on 16 vCPUs (AMD EPYC, Intel Xeon)."]}